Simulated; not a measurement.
{"material": "Zr₂Ga on AlN(000-1)", "family": "contacts to nitride semiconductors", "design": {"semiconductor": "AlN", "face": "(000-1)", "contact": "Zr2Ga"}, "name": "Zr₂Ga on AlN(000-1)", "semiconductor": "AlN", "semiconductor_face": "(000-1)", "contact": "Zr2Ga", "contact_structure": "relaxed from COD 1524521", "contact_space_group": "I4/mcm", "spin": "none, so any magnetic order is left out", "terminating_element": null, "segregated_element": null, "method": "Periodic cells of alternating semiconductor and contact, each with two interfaces and its own orientation of the contact, which takes the strain. The learned potential PET-MAD chose each cell's endings and arrangement. Our DFT code then relaxed all but the semiconductor's middle in r²SCAN (PAW, 480 eV). A barrier joins r²SCAN's Fermi level to the bulk's HSE06 band edges through the electrostatic potential in that middle, with spin–orbit coupling in the valence edge. It is the named face's, and the interface energy is the mean of that face's and the opposite one's. The interface energy is against the bulk semiconductor and the strained contact, whose strain energy is the learned potential's, at the chemical potentials given, and against the pure element for any added atoms. A relaxation has settled once its forces are under 0.12 eV/Å and the next step promises under 0.03 eV, or once they are under 0.35 eV/Å and two steps have gained under 0.03 eV.", "check_against_measurements": {"summary": "This method failed its comparison with measurements on such contacts. Against published electron barriers of 13 contacts on GaN and AlN, it was 1.16 eV off (root mean square), though studies of n-type and p-type layers differ by more than that among themselves. Within one study, the difference between two contacts was 1.00 eV off, which is worse than the 0.42 eV of predicting none. AlGaN₂, BN, most compounds and interface energies are unchecked. That comparison came before the search was made to favour stoichiometric faces, and a rerun of most of its cases was still worse than predicting none. The calculated gaps of GaN and AlN are 3.15 and 5.61 eV, against a measured 3.43 (Liu et al., MRS Proceedings) and 6.02 (Physical Review B 82, 075208, 2010). So these values are this method's, and aren't known to be a real contact's.", "properties": {}}, "notes": ["with one cell, the barrier is that of the arrangement found, and another search could give a different one", "on this polar face the barrier is rough, as the potential's slope in the semiconductor's middle is followed in a straight line to the face", "every interface is clean and at 0 K; the search lets the outer 3 to 4 Å of each crystal mix, which for a reactive metal can take up most or all of the contact, as that may be only 11 Å thick", "the search is short and can miss the lowest arrangement, and the barriers have no image lowering or band bending", "the k-mesh is shifted to leave out the zone's centre, so states at a band's very edge aren't sampled; a negative barrier means that the Fermi level lies in the band, and its size is rough", "VASP supplied the band edges' small steps from the k-mesh to the true extrema, and the spin–orbit shift", "the search could add or remove outer atoms, so the element that meets the contact needn't be the one that usually ends this face"], "caution": "Some of these results are doubtful; see the notes after them.", "electron_barrier_eV": 1.87, "hole_barrier_eV": 3.74, "hse06_band_gap_eV": 5.61, "interface_energy_J_per_m2": 0.33, "values_are": "means over the cells", "cells_without_a_result": 0, "barrier_standard_error_eV": 0.27, "barrier_standard_error_is": "from the 0.27 eV by which such a contact's cells usually scatter", "chemical_potentials_against_the_elements_eV": {"Al": -1.63, "N": -1.63, "Zr": -0.4, "Ga": -0.81}, "cells": [{"contact_face": "(110)", "contact_strains_percent": [-1.0, -1.7], "area_angstrom2": 25.1, "formula": "Al27Ga6N30Zr14", "electron_barrier_eV": 1.87, "hole_barrier_eV": 3.74, "interface_energy_J_per_m2": 0.33, "rough_electron_barrier_at_the_opposite_face_eV": 2.73, "k_mesh": [6, 6, 1], "largest_force_eV_per_angstrom": 0.115, "relaxation_settled": true, "thickest_mixed_layer_angstrom": 0.0, "contact_atoms": 20, "contact_atoms_over_3.6_angstrom_from_the_semiconductors": 12, "structure_from_the_learned_potential": {"lattice_angstrom": [[4.659, 2.69, 0.0], [-4.659, 2.69, 0.0], [-2.26, -0.482, 39.251]], "species": ["Ga", "Ga", "Zr", "Zr", "Zr", "N", "N", "N", "Al", "Al", "Al", "N", "N", "N", "Al", "Al", "Al", "N", "N", "N", "Al", "Al", "Al", "N", "N", "N", "Al", "Al", "Al", "N", "N", "N", "Al", "Al", "Al", "N", "N", "N", "Al", "Al", "Al", "N", "N", "N", "Al", "Al", "Al", "N", "N", "N", "Al", "Al", "Al", "N", "N", "N", "Al", "Al", "Al", "N", "N", "N", "Zr", "Zr", "Zr", "Ga", "Ga", "Zr", "Zr", "Zr", "Zr", "Ga", "Ga", "Zr", "Zr", "Zr", "Zr"], "cartesian_positions_angstrom": [[-2.436, 2.214, -15.283], [-0.032, 1.01, -15.28], [-0.018, 3.595, -13.68], [1.553, 0.91, -12.906], [3.095, 3.581, -12.898], [0.01, 5.21, -12.13], [1.395, 2.78, -12.124], [-1.403, 2.772, -12.128], [0.002, 5.336, -10.229], [-1.515, 2.712, -10.228], [1.515, 2.712, -10.224], [3.106, 3.586, -9.704], [-3.106, 3.586, -9.702], [-0.001, 3.587, -9.602], [3.106, 3.587, -7.761], [1.553, 0.896, -7.76], [-0.0, 3.587, -7.717], [-0.0, 0.01, -7.177], [1.561, 2.685, -7.178], [-1.561, 2.685, -7.178], [-1.556, 2.687, -5.266], [0.001, 0.005, -5.265], [1.558, 2.687, -5.266], [1.553, 0.896, -4.684], [-1.553, 0.896, -4.683], [-0.0, 3.586, -4.693], [1.553, 0.897, -2.781], [-1.553, 0.897, -2.781], [0.0, 3.586, -2.781], [-1.553, 2.69, -2.193], [0.0, 0.0, -2.193], [1.553, 2.69, -2.193], [-1.553, 2.69, -0.294], [0.0, 0.0, -0.294], [1.553, 2.69, -0.294], [1.553, 0.897, 0.294], [-1.553, 0.897, 0.294], [0.0, 3.586, 0.294], [1.553, 0.897, 2.193], [-1.553, 0.897, 2.193], [0.0, 3.586, 2.193], [-1.553, 2.69, 2.781], [0.0, 0.0, 2.781], [1.553, 2.69, 2.781], [-1.552, 2.69, 4.666], [0.001, 0.001, 4.666], [1.553, 2.689, 4.666], [1.554, 0.895, 5.288], [-1.554, 0.895, 5.286], [0.0, 3.588, 5.286], [0.001, 3.592, 7.16], [3.102, 3.584, 7.16], [-3.103, 3.584, 7.163], [-1.542, 2.684, 7.789], [1.544, 2.685, 7.792], [-0.001, 0.01, 7.793], [-1.503, 2.662, 9.651], [1.506, 2.666, 9.66], [-0.003, 0.054, 9.661], [-3.059, 3.559, 10.331], [3.056, 3.558, 10.345], [-0.0, 3.644, 10.346], [-3.087, 1.811, 12.03], [-1.566, 4.451, 12.034], [0.019, 1.781, 13.228], [0.015, 4.465, 14.31], [2.353, 3.133, 14.312], [-2.316, 3.129, 15.167], [-0.706, 0.536, 16.715], [0.744, 3.044, 16.716], [-2.314, 3.131, 18.184], [0.016, 4.475, 19.146], [2.348, 3.135, 19.147], [0.024, 1.783, 20.112], [-3.049, 1.872, 21.571], [-1.585, 4.41, 21.572], [0.1, 1.739, 23.154]]}, "structure_relaxed_in_r2scan": {"lattice_angstrom": [[4.659, 2.69, 0.0], [-4.659, 2.69, 0.0], [-2.303, -0.478, 39.082]], "species": ["Ga", "Ga", "Zr", "Zr", "Zr", "N", "N", "N", "Al", "Al", "Al", "N", "N", "N", "Al", "Al", "Al", "N", "N", "N", "Al", "Al", "Al", "N", "N", "N", "Al", "Al", "Al", "N", "N", "N", "Al", "Al", "Al", "N", "N", "N", "Al", "Al", "Al", "N", "N", "N", "Al", "Al", "Al", "N", "N", "N", "Al", "Al", "Al", "N", "N", "N", "Al", "Al", "Al", "N", "N", "N", "Zr", "Zr", "Zr", "Ga", "Ga", "Zr", "Zr", "Zr", "Zr", "Ga", "Ga", "Zr", "Zr", "Zr", "Zr"], "cartesian_positions_angstrom": [[-2.372, 2.236, -15.267], [-0.01, 0.947, -15.266], [-0.027, 3.603, -13.751], [1.554, 0.913, -12.899], [3.091, 3.581, -12.906], [0.007, 5.22, -12.13], [1.402, 2.779, -12.123], [-1.409, 2.761, -12.126], [0.001, 5.333, -10.256], [-1.512, 2.71, -10.254], [1.511, 2.715, -10.252], [3.107, 3.584, -9.694], [-3.105, 3.587, -9.696], [-0.002, 3.587, -9.595], [3.107, 3.585, -7.78], [1.554, 0.897, -7.781], [-0.001, 3.587, -7.73], [0.001, 0.01, -7.168], [1.561, 2.685, -7.169], [-1.562, 2.684, -7.169], [-1.558, 2.687, -5.273], [0.0, 0.005, -5.273], [1.558, 2.687, -5.273], [1.553, 0.897, -4.674], [-1.553, 0.896, -4.675], [-0.0, 3.586, -4.683], [1.553, 0.897, -2.781], [-1.553, 0.897, -2.781], [0.0, 3.586, -2.781], [-1.553, 2.69, -2.193], [0.0, 0.0, -2.193], [1.553, 2.69, -2.193], [-1.553, 2.69, -0.294], [0.0, 0.0, -0.294], [1.553, 2.69, -0.294], [1.553, 0.897, 0.294], [-1.553, 0.897, 0.294], [0.0, 3.586, 0.294], [1.553, 0.897, 2.193], [-1.553, 0.897, 2.193], [0.0, 3.586, 2.193], [-1.553, 2.69, 2.781], [0.0, 0.0, 2.781], [1.553, 2.69, 2.781], [-1.551, 2.689, 4.678], [0.001, 0.001, 4.678], [1.552, 2.689, 4.678], [1.556, 0.895, 5.273], [-1.555, 0.895, 5.274], [0.0, 3.589, 5.274], [0.002, 3.592, 7.169], [3.102, 3.583, 7.17], [-3.101, 3.584, 7.167], [-1.544, 2.685, 7.758], [1.544, 2.683, 7.76], [0.003, 0.012, 7.76], [-1.493, 2.656, 9.647], [1.51, 2.666, 9.653], [-0.0, 0.051, 9.652], [-3.049, 3.555, 10.287], [3.054, 3.551, 10.272], [0.005, 3.652, 10.274], [-3.038, 1.838, 12.029], [-1.562, 4.404, 12.026], [0.008, 1.788, 13.28], [0.0, 4.473, 14.306], [2.337, 3.142, 14.314], [-2.35, 3.154, 15.163], [-0.716, 0.543, 16.689], [0.708, 3.033, 16.686], [-2.333, 3.136, 18.128], [-0.002, 4.478, 19.068], [2.327, 3.136, 19.061], [-0.003, 1.789, 19.998], [-3.051, 1.878, 21.45], [-1.608, 4.399, 21.451], [0.05, 1.756, 23.003]]}}], "notes_on_the_results": {"known_limit": "This design's search didn't favour stoichiometric faces.", "notes": ["in cell 1 the two interfaces together hold much more N than the semiconductor's formula gives, as the search could add and remove atoms; a real contact with less N to draw on could have another barrier", "the chemical potentials given are in the middle of the range that the two crystals allow; the search could add or remove atoms at those, as if from a reservoir, and the interface energy includes what that gained; had the two crystals been their only source, with pure elements left over, the same cells would give about 2.1 J/m², or less if those elements reacted in turn"]}, "run_times": ["structure search with the learned potential PET-MAD, 3 runs (77 to 168 atoms): 372 to 804 s each on 16 vCPUs (AMD EPYC).", "r²SCAN relaxation in our DFT code (77 atoms): 229 s on 16 vCPUs (Intel Xeon).", "r²SCAN single point in our DFT code (77 atoms): 218 s on 16 vCPUs (Intel Xeon)."]}